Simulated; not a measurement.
{"formula": "SrCa5S6", "space_group": "C2/m", "property": "point defect", "of": {"defect": "interstitial H"}, "method": {"name": "HSE06 supercell at one k-point, with the atoms held where r²SCAN left them after a search in PBEsol, and corrected for its size", "program": "VASP 6.6.1, with our DFT code for the band gap and the permittivities, and pydefect 0.10.1 for the correction", "known_error": "Hydrogen's levels were 0.09 eV from measured ones on average in eight semiconductors, though in wide gaps it came out deep where a shallow state is also seen."}, "notes": ["Charges from +1 to −1 were calculated, in a supercell of 48 atoms whose images lie 10.8 Å apart. There, at one mean-value k-point, away from Γ, VASP relaxed twelve defect structures with PBEsol, and then, with r²SCAN, the best at each charge that the defect held. A relaxation stops, often at its first step in the second functional, once it is predicted to gain under 4 meV more in the first or 8 meV in the second, and that gain is counted. One that runs out of steps may have up to 50 meV left. The size correction (after Kumagai and Oba) uses a static permittivity of 11.0.", "Only its likeliest places were calculated, so a lower one may have been missed. Only the nearest neighbours are listed, so longer bonds may be left out.", "The remaining notes are on the crystal's structure and ground state.", "The gap in r²SCAN is typically 20 to 30% too narrow, by our tests."], "caution": "Some of these results are doubtful; see the notes after them.", "structure": {"cell": {"a": 7.053, "b": 12.215, "c": 7.05, "beta": 109.49}, "sites": [["Sr", "2a", 0, 0, 0], ["Ca", "2d", 0, 0.5, 0.5], ["Ca", "4g", 0, 0.3331, 0], ["Ca", "4h", 0, 0.1664, 0.5], ["S", "4i", 0.2561, 0, 0.7447], ["S", "8j", 0.2446, 0.3294, 0.746]], "relaxed_in": "r²SCAN", "starting_structure": "a calculated one from the Alexandria database"}, "values": {"host_band_gap_eV": 3.42, "stable_charges": [1, -1], "transition_levels": [{"charges": "+1/-1", "above_valence_band_eV": 2.23, "below_conduction_band_eV": 1.19}]}, "ground_state": {"method": "r²SCAN", "program": "our DFT code", "energy_above_hull_meV_per_atom": 10, "magnetic_order": "none"}, "notes_on_the_results": {"notes": ["VASP then ran HSE06 on four of the defect's structures and on the perfect cell, with the atoms held. Those are the states that were stable in r²SCAN or might become so, and the hybrid hasn't tested any other charge. The valence-band top is the perfect cell's highest level, moved by r²SCAN's step from its k-point to the true top, and the gap of 3.4 eV is HSE06's by our DFT code.", "As the Fermi level rises through the gap, the defect's charge goes from +1 to −1. (+1/−1) lies 2.23 eV above the valence-band top and 1.19 eV below the conduction-band bottom. It takes more than one electron at once (negative U), and there the charge 0 lies 0.61 eV higher.", "Counting from the valence-band top, the study from r²SCAN's energies, in the same gap, has (+1/−1) at 2.16 eV.", "At a charge of +1, it has 1 S at 1.37 Å. At a charge of −1, it has 3 Ca at 2.28 Å, 1 Sr at 2.38 Å and 4 S at 2.66 to 2.75 Å.", "HSE06 often makes so wide a gap too narrow, by a few tenths of an eV or, in the widest, by over 2 eV, so levels may lie further from one edge or both than is given, and one just inside the true gap may be missed."]}, "run_times": {"this_property": ["Our DFT code, r²SCAN single point (12 atoms, 36 k-points): 7 s on 4 vCPUs (AMD EPYC).", "Our DFT code, HSE06 single point with band energies (12 atoms, 36 k-points, bands at 1 k-point): 30 s on 16 vCPUs (AMD EPYC).", "Our DFT code, r²SCAN single point with band energies (12 atoms, 4×4×4 k-mesh, bands at 4 k-points): 8 s on 4 vCPUs (AMD EPYC).", "Our DFT code, r²SCAN DFPT Γ-point phonons, permittivity and Born charges with their ground state (12 atoms, 36 k-points, further k-points of its own for the field's response): 26 s on 16 vCPUs (AMD EPYC).", "pydefect, finite-size charge corrections, 19 runs: 2 to 3 s each on 4 vCPUs, summing to 54 s.", "Its runs, timed or not, include those on the perfect crystal, and the semilocal search for the defect's structures."]}}